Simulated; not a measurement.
{"formula": "TiH2", "space_group": "Fm-3m", "property": "relaxed structure and ground state", "method": {"name": "LAK", "program": "VASP 6.6.1", "in_general": "The crystal is relaxed with density functional theory in VASP, a plane-wave PAW code, using LAK, a meta-GGA functional, with spin. DFT starts from a learned potential's guess (PET-MAD or PET-OMat) where that lies near the starting structure, and from the starting structure too where the guess goes far. A few collinear magnetic orders are tried wherever a moment survives, and the relaxation keeps the starting symmetry unless such an order lowers it. All this is at 0 K, for perfectly ordered crystals, without zero-point energy, spin–orbit coupling, a Hubbard U or long-range dispersion forces. VASP gives the energies, forces and stresses, and our own optimiser moves the atoms and the cell, with the stress corrected for the finite cutoff."}, "caution": "Some of these results are doubtful; see the notes after them.", "values": {"volume_Å3_per_atom": 7.31, "density_g_per_cm3": 3.78, "formation_energy_eV_per_atom": -0.501, "band_gap_eV": 0.0, "magnetic_order": "ferromagnetic", "net_spin_moment_μB_per_formula_unit": 0.24, "largest_atomic_spin_moment_μB": 0.16}, "structure": {"cell": {"a": 4.443}, "sites": [["Ti", "4a", 0, 0, 0], ["H", "8c", 0.25, 0.25, 0.25]], "relaxed_in": "LAK", "starting_structure": "a calculated one from the Materials Project", "before_relaxation": {"space_group": "Fm-3m", "cell": {"a": 4.409}, "sites": [["Ti", "4a", 0, 0, 0], ["H", "8c", 0.25, 0.25, 0.25]]}}, "measured": ["Measured at an unlisted temperature, in space group I4/mmm: a = 3.193 Å and c = 4.267 Å (Yakel, Acta Crystallographica 11, 46, 1958; COD 2310984). That crystal had deuterium in place of hydrogen. The relaxed volume is 0.8% larger. The relaxed crystal is more symmetric than the measured one: its cell's shape differs by strains of up to 3.8%."], "notes_on_the_results": {"notes": ["Relaxed TiH₂: space group Fm-3m, 3 atoms in the primitive cell, 7.31 Å³ per atom, 3.78 g/cm³", "Neighbours: Ti has 8 H at 1.92 Å and 12 Ti at 3.14 Å [TiH₈ cube]. H has 4 Ti at 1.92 Å.", "Formation energy: −0.501 eV per atom, from ω-Ti (space group P6/mmm, ferrimagnetic in LAK, unlike the real metal; LAK puts this form 16 meV per atom lower than hcp Ti) and H₂ molecules.", "Magnetism: undecided, since the lowest states are too close to rank with confidence. The results here are for one of them, which is ferromagnetic, with a net moment of 0.24 μB per formula unit (μ₀M = 0.130 T). The moments within atomic spheres, whose radii are about 0.4 of each atom's shortest bond and so grow with it, are Ti 0.16 μB. DFT often gives a metal weak moments that the real one lacks, so these may not be real.", "This is the lowest state found from four collinear starts. On the structure relaxed from parallel spins, rougher runs with fewer k-points give the states these energies in meV per Ti: parallel, 0; no moments, +4.2. With each relaxed and with the full k-points, the best other state lies 2.1 meV per Ti higher.", "Band gap (LAK): none, so it is a metal. The density of states at the Fermi level, averaged over about 0.1 eV, is 0.48 per eV per atom. Its spin polarisation is 17%, in favour of the majority spin."]}, "run_times": {"this_calculation": ["The learned potential PET-MAD, first guess at the structure, which DFT may not use (3 atoms): 11 s on 4 vCPUs (AMD EPYC).", "VASP, LAK single point, 6 runs (light settings): from 14 s (3 atoms, 10×10×10 k-mesh) to 49 s (6 atoms, 512 k-points, spin-polarised) on 4 vCPUs (Intel Xeon), summing to 2.9 min.", "The learned potential PET-OMat, finite-difference Hessian to precondition DFT's relaxation, 3 runs (3 atoms): 6 to 9 s each on 4 vCPUs (AMD EPYC), summing to 22 s.", "VASP, LAK relaxation, 3 runs (3 atoms, 3 steps): from 63 s (10×10×10 k-mesh, spin-polarised) to 2.1 min (17×17×17 k-mesh, spin-polarised) on 4 vCPUs (Intel Xeon), summing to 4.3 min.", "VASP, LAK single point with band energies (3 atoms, 17×17×17 k-mesh, bands at 177 k-points, spin-polarised): 2.4 min on 4 vCPUs (AMD EPYC).", "Together these used 41 vCPU-minutes."]}}